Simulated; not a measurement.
{"formula": "AuAlBr5", "space_group": "C2/c", "property": "plasma frequency and Fermi velocity", "method": {"name": "r²SCAN+rVV10", "program": "The DFT code and BoltzTraP2 26.3.1", "known_error": "In our tests on 28 metals, its plasma frequencies missed the measured ones by 13% in the median and were mostly too high, most of all in the magnets Fe and FeSn, at 1.7 and 2.6 times the measured."}, "caution": "Some of these results are doubtful; see the notes after them.", "values": {"plasma_frequency_eV": null, "rms_fermi_velocity_1e5_m_per_s": null, "resistivity_times_mean_free_path_1e-16_ohm_m2": null}, "structure": {"cell": {"a": 9.4, "b": 10.607, "c": 9.489, "beta": 113.09}, "sites": [["Au", "4c", 0.25, 0.25, 0], ["Al", "4e", 0, 0.19, 0.25], ["Br", "4e", 0, 0.7135, 0.25], ["Br", "8f", 0.1165, 0.3495, 0.1511], ["Br", "8f", 0.1655, 0.0775, 0.4472]], "relaxed_in": "r²SCAN+rVV10", "starting_structure": "a calculated one from the Alexandria database"}, "ground_state": {"method": "r²SCAN+rVV10", "program": "dft", "energy_above_hull_meV_per_atom": 60, "magnetic_order": "none"}, "notes_on_the_results": {"notes": ["The sums over the Fermi surface are at 300 K, without spin–orbit coupling. The plasma frequency is Drude's, unscreened. All electrons are taken to have one mean free path λ, which isn't calculated. Correlations that make electrons heavier are left out. The figures below failed a check, so they are only a guide, and aren't given as values.", "The plasma frequency is 2.49 eV along [101], 0.77 at 2° from [10−1] and 0.11 along b, with a root mean square of 1.51. The root-mean-square velocity is 5.72 × 10⁵ m/s. On their own k-mesh, these sums have 0.082 states per eV and atom at the Fermi level.", "The resistivity times λ is 52.6 × 10⁻¹⁶ Ω m² along [101], 431 along [10−1] and 12000 along b, with a harmonic mean of 140. A product of over 999 isn't given as a value, since it is only rough, and the k-mesh's noise can make it far too low.", "These figures aren't settled: between the two densest k-meshes that were used, the lowest, the middle and the highest plasma frequency differ by 0.02, 0.13 and 0.28 eV, and their root mean square by 12%.", "A plasma frequency under 0.2 eV may be mostly the k-mesh's noise.", "These figures fail our check of the slopes at some points, where the interpolated ones are about 18% too shallow.", "The remaining notes are on the crystal's structure and ground state.", "The ground state's bands, in r²SCAN+rVV10, touch or overlap only slightly, and that functional can close a real gap."]}, "run_times": {"this_property": ["r²SCAN+rVV10 single point with band energies, 19 runs (14 atoms, 63 k-points): from 14 s (bands at 391 k-points) to 72 s (bands at 1,144 k-points) on 16 vCPUs, summing to 12 min.", "BoltzTraP2, band interpolation and Boltzmann transport, 5 runs (14 atoms, 2 bands): from 3 s (54 irreducible k-points) to 42 s (2,713 irreducible k-points) on 4 vCPUs (AMD EPYC), summing to 61 s.", "BoltzTraP2, band interpolation and Boltzmann transport (14 atoms, 2 bands, 8,012 irreducible k-points): 3.5 min on 32 vCPUs (AMD EPYC).", "Together these used 5.1 vCPU-hours."]}}